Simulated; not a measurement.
{"formula": "Ca5MgGa6", "space_group": "Immm", "property": "plasma frequency and Fermi velocity", "method": {"name": "r²SCAN", "program": "The DFT code and BoltzTraP2 26.3.1", "known_error": "In our tests on 28 metals, its plasma frequencies missed the measured ones by 13% in the median and were mostly too high, most of all in the magnets Fe and FeSn, at 1.7 and 2.6 times the measured."}, "notes": ["BoltzTraP2 interpolated the bands from 6084 irreducible k-points. The sums over the Fermi surface are at 300 K, without spin–orbit coupling. The plasma frequency is Drude's, unscreened. All electrons are taken to have one mean free path λ, which isn't calculated. Correlations that make electrons heavier are left out."], "structure": {"cell": {"a": 5.201, "b": 6.971, "c": 15.335}, "sites": [["Ca", "2a", 0, 0, 0], ["Ca", "4i", 0, 0, 0.3155], ["Ca", "4j", 0.5, 0, 0.1581], ["Mg", "2d", 0.5, 0, 0.5], ["Ga", "4h", 0, 0.2014, 0.5], ["Ga", "8l", 0, 0.2917, 0.1554]], "relaxed_in": "r²SCAN", "starting_structure": "a calculated one from the Alexandria database"}, "values": {"plasma_frequency_eV": 3.77, "rms_fermi_velocity_1e5_m_per_s": 6.39, "resistivity_times_mean_free_path_1e-16_ohm_m2": 23.7, "lowest_plasma_frequency_eV": 2.95, "highest_plasma_frequency_eV": 4.13, "resistivity_times_mean_free_path_along_best_axis_1e-16_ohm_m2": 19.9, "resistivity_times_mean_free_path_along_worst_axis_1e-16_ohm_m2": 35.7}, "ground_state": {"method": "r²SCAN", "program": "dft", "energy_above_hull_meV_per_atom": 78, "magnetic_order": "none"}, "notes_on_the_results": {"notes": ["The plasma frequency is 4.13 eV along c, 4.12 along a and 2.95 along b, with a root mean square of 3.77. On their own k-mesh, these sums have 0.31 states per eV and atom at the Fermi level.", "The resistivity times λ is 19.9 × 10⁻¹⁶ Ω m² along a, 20.8 along c and 35.7 along b, with a harmonic mean of 23.7."]}, "run_times": {"this_property": ["r²SCAN single point with band energies, 13 runs (12 atoms, 160 k-points): from 10 s (bands at 50 k-points) to 86 s (bands at 2,236 k-points) on 16 vCPUs (AMD EPYC), summing to 9.0 min.", "BoltzTraP2, band interpolation and Boltzmann transport, 5 runs (12 atoms, 6 bands): from 4 s (50 irreducible k-points) to 25 s (2,236 irreducible k-points) on 4 vCPUs (Intel Xeon), summing to 45 s.", "BoltzTraP2, band interpolation and Boltzmann transport (12 atoms, 6 bands, 6,084 irreducible k-points): 2.3 min on 32 vCPUs (AMD EPYC).", "Together these used 3.7 vCPU-hours."]}}